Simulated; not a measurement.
{"subject": "A step of wet etching: the Si–O bond of Si(OSi(OH)₃)₂(OH)–OSi(OH)₃, attacked in water by H₃O⁺ (hydrolysis), with 3 further water molecules", "context": "The cluster is a free molecule that stands for one site of SiO₂, with no lattice to hold it. The etchant is met in acid baths. Clusters and etchants are crossed systematically, so this needn't be a workable etch, and one step's rate isn't a film's etch rate.", "cluster_smiles": "O[Si](O)(O)O[Si:1](O)(O[Si](O)(O)O)[O:2][Si](O)(O)O", "etchant_smiles": "[OH3+:3]", "numbered_atoms": "1 is the centre, 2 leaves it, and 3 or an atom like it attacks. Protons on N, O, S and halogens are free to move, so the names are of the starting forms.", "total_charge": 1, "method": {"search": "A learned potential (OrbMol-v2), with a correction for the solvent that we fitted to DFT, searched at random for the complexes, intermediates and saddles, with protons passing directly or by way of the other molecules. It kept only paths on which the named etchant breaks the named bond, though a water may bind the centre too, and which leave the cluster's other bonds whole. So an attack by another of the molecules, on another bond or on a capping group may be faster. Most of that search ran on a quicker network that we taught to copy the potential, which then refined the lowest. All structures are closed shells, so no path by way of radicals, or of the solid's own electrons and holes, was searched.", "structures_and_vibrations": "B3LYP-D4 in PySCF, in a C-PCM continuum of water with SMD's radii (but at least 2 Å for metals), then converged the lowest candidates, followed each saddle downhill to both its ends by relaxations in short steps, and gave the vibrations, by differences of its forces. Its basis is def2-SVP on H to F, and def2-TZVP on heavier atoms without the main groups' f functions, with diffuse functions on N, chalcogens and halogens. Every structure, vibration and energy here is from DFT or beyond. ", "energies": "Final energies are single points by PySCF, in the def2-TZVPD basis with density fitting, in SMD's continuum of water at 25 °C, with SMD18's radii for Br and I and at least 2 Å for each metal. Elements past Kr have def2's scalar-relativistic core potentials, and there is no other relativity, no spin–orbit coupling and no counterpoise correction. The second continuum is C-PCM, with 1.2 times the van der Waals radii (1.32 Å for H, and at least 2.4 Å for metals) and no surface tensions. The values in a vacuum are on the same structures. There most ions with two or more negative charges don't bind their last electrons, which only the basis holds in. CCSD(T) is a composite estimate of its basis limit in a vacuum, with ωB97M-V's solvation energy added: Hartree–Fock in quadruple zeta, MP2's correlation extrapolated from triple and quadruple zeta (both by PySCF), and Psi4's DLPNO-CCSD(T) less its local MP2 in triple zeta, with its normal cut-offs, but for a tight one on pairs and looser ones on triples. The bases are jun-cc-pV(n+d)Z for H, B to F and Al to Cl, cc-pwCVnZ for the d block, and aug-cc-pwCVnZ less its highest diffuse shell for the heavier p block, with core potentials from Cu on. The d block's outer cores and the heavier p block's d shells are correlated, and other cores are frozen. On 14 small reactions of ours, the local approximation was 0.014 eV (0.6% of their mean size) from canonical CCSD(T) on average, and at most 0.04 eV (3%), and bound every complex a little too weakly.", "charges_and_bond_orders": "Charges, Wiberg's bond orders (both in intrinsic atomic orbitals) and frontier levels are ωB97M-V's in SMD. Atoms are numbered by their lines in that point's own structure, and angles are in degrees.", "free_energies": "A free energy adds to each method's energy the zero-point and thermal terms of a rigid rotor and harmonic oscillator, with Grimme's free-rotor entropy for soft modes, at 1 mol/L. Each state is the lowest arrangement that was found for it, with no symmetry number or entropy of conformers, so values are for one bond. Changes of conformer and of hydrogen bonds, the moves of protons away from an intermediate's centre or within the reactants' and products' complexes, and a metal's uptake of water are all taken to be fast.", "barriers_and_rates": "The barrier is the largest rise in free energy along the path, from the separate reactants, their complex, or any intermediate that is reached before that rise's top. B3LYP-D4, with estimated thermal terms, judges which minima off the path are so reached. But where such a minimum seemed deep enough to raise the barrier, and its way in lay within about 30 kJ/mol of that top, ωB97M-V at 25 °C settles it for all methods. Every method's barrier is along the path that is lowest by ωB97M-V, which needn't be its own lowest. Rates are Eyring's, with no tunnelling or recrossing. The continuum is that of pure water at 25 °C at every temperature, which is a rough stand-in for a hot or concentrated bath, and its own entropy is counted in the energy. Bringing molecules together costs a gas's entropy here, so a barrier from the separate reactants probably grows too fast with temperature, by roughly 15 kJ/mol in 100 K, and these rates give no reliable activation energy."}, "known_errors": "These calculations missed their check against measurements, in every method. On 31 measured rates of molecules in water, ωB97M-V's barriers are 13 kJ/mol (17%) off on average, which is over a hundredfold in rate. It orders 49 of 53 clearly different pairs of molecules' rates rightly, but its differences are about as far off as the measured ones are large. Against 19 etch rates of Si, Ge and their compounds, each taken as one site's barrier, it's 27 kJ/mol (30%) off, and orders only 16 of 21 clear pairs rightly, so it doesn't predict selectivities. Its 22 activation energies are 30 kJ/mol (51%) too low on average. No molecule tested an oxidation, fluoride's attack on Si, or any bond of Si or Ge but Si–O, and nothing tested HfO₂, ZrO₂, a low-k film or any III–V compound but AlN. For Si–O bonds, ωB97M-V's barriers are 13 kJ/mol (19%) too high on average for four methylsiloxanes with H₃O⁺ and OH⁻, but 30 (30%) too low against six etch rates of silica. H₃O⁺ has to stay beside the bond, and one of its own few waters attacks, so its barrier is probably higher than in a bath. Water's own path also runs in such a bath, so a barrier above water's doesn't mean that this etchant slows the step. In our own tests, three new searches in place of the one, with an earlier and less thorough way of following them up, moved 102 barriers by 4 kJ/mol (6%) on average, 13 of them by over 10, and by at most 26. Converging and vibrating the structures again in a triple-zeta basis on every atom moved 21 smaller cases' barriers by 1.2 kJ/mol (1.4%) on average, and by at most 4. The forces leave out the grid's response. Adding it, on a finer grid, moved 34 structures' free energies by 0.3 kJ/mol on average (0.4% of a typical barrier), and by at most 3.", "separate_reactants": {"about": "The zero of every level is the cluster alone at 1 mol/L, and the etchant together with its waters at 1 mol/L, each in the continuum.", "cluster": {"centre": "Si6", "centre's_charge": 1.98, "centre's_neighbours": [{"atoms": "Si6–O13", "group": "O(Si), which leaves", "length_ang": 1.62, "bond_order": 0.72, "charge": -1.02, "hydrogen_bonds_accepted": 0}, {"atoms": "Si6–O5", "group": "O(Si)", "length_ang": 1.625, "bond_order": 0.71, "charge": -1.02, "hydrogen_bonds_accepted": 0, "angle_from_the_leaving_atom": 110}, {"atoms": "Si6–O7", "group": "OH", "length_ang": 1.621, "bond_order": 0.78, "charge": -0.9, "hydrogen_bonds_accepted": 0, "angle_from_the_leaving_atom": 106}, {"atoms": "Si6–O8", "group": "O(Si)", "length_ang": 1.624, "bond_order": 0.71, "charge": -1.02, "hydrogen_bonds_accepted": 0, "angle_from_the_leaving_atom": 110}], "highest_filled_eV": -11.511, "lowest_empty_eV": 0.395}, "etchant_with_its_waters": {"molecules": "H₃O⁺ + 3 H₂O", "highest_filled_eV": -12.24, "imaginary_modes_counted_as_real_per_cm": ["30i"]}}, "mechanism": "associative: the centre takes a new group, and the bond breaks afterwards", "lowest_path_found": [{"point": "the reactants' complex", "molecules": "Si₄H₁₀O₁₃ + H₃O⁺ + 3 H₂O", "energy_without_thermal_terms_by_ωB97M-V_kJ_per_mol": -51.4, "centre": "Si6", "centre's_charge": 1.98, "centre's_neighbours": [{"atoms": "Si6–O13", "group": "O(Si), which leaves", "length_ang": 1.621, "bond_order": 0.71, "charge": -1.01, "hydrogen_bonds_accepted": 0}, {"atoms": "Si6–O5", "group": "O(Si)", "length_ang": 1.616, "bond_order": 0.72, "charge": -1.02, "hydrogen_bonds_accepted": 0, "angle_from_the_leaving_atom": 111}, {"atoms": "Si6–O7", "group": "OH", "length_ang": 1.626, "bond_order": 0.77, "charge": -0.9, "hydrogen_bonds_accepted": 0, "angle_from_the_leaving_atom": 105}, {"atoms": "Si6–O8", "group": "O(Si)", "length_ang": 1.618, "bond_order": 0.72, "charge": -1.02, "hydrogen_bonds_accepted": 0, "angle_from_the_leaving_atom": 110}]}, {"point": "saddle 1", "what": "Between the two ends of its descents, Si6–O21 forms.", "unstable_mode_per_cm": "115i", "that_mode_mostly_changes": ["Si6–O21"], "free_energy_at_25_C_kJ_per_mol": {"ωB97M-V": 92.8, "PBE0-D3(BJ)": 96.8, "r²SCAN-D4": 91.4, "LC-ωPBE-D3(BJ)": 97.6, "ωB97M-V in C-PCM": 99.5}, "energy_without_thermal_terms_by_ωB97M-V_kJ_per_mol": 4.0, "centre": "Si6", "centre's_charge": 1.92, "centre's_neighbours": [{"atoms": "Si6–O13", "group": "O(Si), which leaves", "length_ang": 1.708, "bond_order": 0.6, "charge": -1.0, "hydrogen_bonds_accepted": 1}, {"atoms": "Si6–O5", "group": "O(Si)", "length_ang": 1.625, "bond_order": 0.7, "charge": -1.01, "hydrogen_bonds_accepted": 0, "angle_from_the_leaving_atom": 100}, {"atoms": "Si6–O7", "group": "OH", "length_ang": 1.632, "bond_order": 0.78, "charge": -0.89, "hydrogen_bonds_accepted": 0, "angle_from_the_leaving_atom": 100}, {"atoms": "Si6–O8", "group": "O(Si)", "length_ang": 1.637, "bond_order": 0.69, "charge": -1.01, "hydrogen_bonds_accepted": 0, "angle_from_the_leaving_atom": 99}, {"atoms": "Si6–O21", "group": "OH₂", "length_ang": 2.32, "bond_order": 0.2, "charge": -0.74, "hydrogen_bonds_accepted": 0, "angle_from_the_leaving_atom": 177}]}, {"point": "intermediate 1", "what": "an adduct", "molecules": "Si₄H₁₂O₁₄ + H₃O⁺ + 2 H₂O", "free_energy_at_25_C_kJ_per_mol": {"ωB97M-V": 91.5, "PBE0-D3(BJ)": 93.5, "r²SCAN-D4": 88.1, "LC-ωPBE-D3(BJ)": 93.9, "ωB97M-V in C-PCM": 97.1}, "energy_without_thermal_terms_by_ωB97M-V_kJ_per_mol": -2.9, "centre": "Si6", "centre's_charge": 1.9, "centre's_neighbours": [{"atoms": "Si6–O13", "group": "O(Si), which leaves", "length_ang": 1.758, "bond_order": 0.54, "charge": -1.0, "hydrogen_bonds_accepted": 1}, {"atoms": "Si6–O5", "group": "O(Si)", "length_ang": 1.639, "bond_order": 0.68, "charge": -1.01, "hydrogen_bonds_accepted": 0, "angle_from_the_leaving_atom": 95}, {"atoms": "Si6–O7", "group": "OH", "length_ang": 1.645, "bond_order": 0.77, "charge": -0.9, "hydrogen_bonds_accepted": 0, "angle_from_the_leaving_atom": 95}, {"atoms": "Si6–O8", "group": "O(Si)", "length_ang": 1.651, "bond_order": 0.67, "charge": -1.02, "hydrogen_bonds_accepted": 0, "angle_from_the_leaving_atom": 94}, {"atoms": "Si6–O21", "group": "OH₂", "length_ang": 1.993, "bond_order": 0.34, "charge": -0.69, "hydrogen_bonds_accepted": 0, "angle_from_the_leaving_atom": 176}]}, {"point": "saddle 2", "what": "Between the two ends of its descents, H37 moves from O18 to O13.", "unstable_mode_per_cm": "555i", "that_mode_mostly_changes": ["O13–H37", "O18–H37"], "free_energy_at_25_C_kJ_per_mol": {"ωB97M-V": 91.3, "PBE0-D3(BJ)": 91.4, "r²SCAN-D4": 84.0, "LC-ωPBE-D3(BJ)": 90.3, "ωB97M-V in C-PCM": 89.9}, "energy_without_thermal_terms_by_ωB97M-V_kJ_per_mol": 11.6, "note": "By ωB97M-V, with the thermal terms, it lies under a neighbouring minimum, and so is no barrier from that side.", "centre": "Si6", "centre's_charge": 1.9, "centre's_neighbours": [{"atoms": "Si6–O13", "group": "O(Si), which leaves", "length_ang": 1.861, "bond_order": 0.44, "charge": -0.92, "hydrogen_bonds_accepted": 1}, {"atoms": "Si6–O5", "group": "O(Si)", "length_ang": 1.65, "bond_order": 0.67, "charge": -1.01, "hydrogen_bonds_accepted": 0, "angle_from_the_leaving_atom": 90}, {"atoms": "Si6–O7", "group": "OH", "length_ang": 1.643, "bond_order": 0.77, "charge": -0.89, "hydrogen_bonds_accepted": 0, "angle_from_the_leaving_atom": 91}, {"atoms": "Si6–O8", "group": "O(Si)", "length_ang": 1.643, "bond_order": 0.68, "charge": -1.02, "hydrogen_bonds_accepted": 0, "angle_from_the_leaving_atom": 91}, {"atoms": "Si6–O21", "group": "OH₂", "length_ang": 1.854, "bond_order": 0.44, "charge": -0.7, "hydrogen_bonds_accepted": 0, "angle_from_the_leaving_atom": 176}], "other_changing_bonds": [{"atoms": "O13–H37", "length_ang": 1.211, "bond_order": 0.41}, {"atoms": "O18–H37", "length_ang": 1.207, "bond_order": 0.42}]}, {"point": "intermediate 2", "what": "an adduct", "molecules": "Si₄H₁₃O₁₄⁺ + 3 H₂O", "free_energy_at_25_C_kJ_per_mol": {"ωB97M-V": 91.7, "PBE0-D3(BJ)": 93.9, "r²SCAN-D4": 88.5, "LC-ωPBE-D3(BJ)": 93.9, "ωB97M-V in C-PCM": 88.9}, "energy_without_thermal_terms_by_ωB97M-V_kJ_per_mol": 4.8, "centre": "Si6", "centre's_charge": 1.91, "centre's_neighbours": [{"atoms": "Si6–O13", "group": "OH(Si), which leaves", "length_ang": 1.989, "bond_order": 0.34, "charge": -0.85, "hydrogen_bonds_accepted": 0}, {"atoms": "Si6–O5", "group": "O(Si)", "length_ang": 1.629, "bond_order": 0.69, "charge": -1.02, "hydrogen_bonds_accepted": 0, "angle_from_the_leaving_atom": 87}, {"atoms": "Si6–O7", "group": "OH", "length_ang": 1.631, "bond_order": 0.79, "charge": -0.89, "hydrogen_bonds_accepted": 0, "angle_from_the_leaving_atom": 89}, {"atoms": "Si6–O8", "group": "O(Si)", "length_ang": 1.635, "bond_order": 0.69, "charge": -1.01, "hydrogen_bonds_accepted": 0, "angle_from_the_leaving_atom": 88}, {"atoms": "Si6–O21", "group": "OH₂", "length_ang": 1.82, "bond_order": 0.46, "charge": -0.7, "hydrogen_bonds_accepted": 0, "angle_from_the_leaving_atom": 178}]}, {"point": "saddle 3", "what": "Between the two ends of its descents, Si6–O13 breaks and H39 moves from O21 to O20.", "unstable_mode_per_cm": "118i", "that_mode_mostly_changes": ["Si6–O13"], "free_energy_at_25_C_kJ_per_mol": {"ωB97M-V": 92.9, "PBE0-D3(BJ)": 95.2, "r²SCAN-D4": 89.3, "LC-ωPBE-D3(BJ)": 95.9, "ωB97M-V in C-PCM": 89.8}, "energy_without_thermal_terms_by_ωB97M-V_kJ_per_mol": 13.1, "centre": "Si6", "centre's_charge": 1.93, "centre's_neighbours": [{"atoms": "Si6–O13", "group": "OH(Si), which leaves", "length_ang": 2.289, "bond_order": 0.2, "charge": -0.88, "hydrogen_bonds_accepted": 0}, {"atoms": "Si6–O5", "group": "O(Si)", "length_ang": 1.629, "bond_order": 0.7, "charge": -1.01, "hydrogen_bonds_accepted": 0, "angle_from_the_leaving_atom": 83}, {"atoms": "Si6–O7", "group": "OH", "length_ang": 1.619, "bond_order": 0.81, "charge": -0.88, "hydrogen_bonds_accepted": 0, "angle_from_the_leaving_atom": 82}, {"atoms": "Si6–O8", "group": "O(Si)", "length_ang": 1.614, "bond_order": 0.73, "charge": -1.01, "hydrogen_bonds_accepted": 0, "angle_from_the_leaving_atom": 84}, {"atoms": "Si6–O21", "group": "OH₂", "length_ang": 1.755, "bond_order": 0.52, "charge": -0.72, "hydrogen_bonds_accepted": 0, "angle_from_the_leaving_atom": 176}], "other_changing_bonds": [{"atoms": "O20–H39", "length_ang": 1.473, "bond_order": 0.22}, {"atoms": "O21–H39", "length_ang": 1.048, "bond_order": 0.6}]}, {"point": "the products' complex", "molecules": "Si₃H₈O₁₀ + SiH₄O₄ + H₃O⁺ + 2 H₂O", "energy_without_thermal_terms_by_ωB97M-V_kJ_per_mol": -30.3, "centre": "Si6", "centre's_charge": 1.97, "centre's_neighbours": [{"atoms": "Si6–O13", "group": "OH(Si), which leaves", "length_ang": 3.492, "bond_order": 0, "charge": -0.9, "hydrogen_bonds_accepted": 1}, {"atoms": "Si6–O5", "group": "O(Si)", "length_ang": 1.618, "bond_order": 0.72, "charge": -1.01, "hydrogen_bonds_accepted": 0}, {"atoms": "Si6–O7", "group": "OH", "length_ang": 1.636, "bond_order": 0.74, "charge": -0.88, "hydrogen_bonds_accepted": 1}, {"atoms": "Si6–O8", "group": "O(Si)", "length_ang": 1.616, "bond_order": 0.73, "charge": -1.02, "hydrogen_bonds_accepted": 0}, {"atoms": "Si6–O21", "group": "OH", "length_ang": 1.633, "bond_order": 0.75, "charge": -0.87, "hydrogen_bonds_accepted": 1}]}], "barrier": {"range_over_the_methods_kJ_per_mol": 8.1, "that_range_as_percent_of_ωB97M-V's_barrier": 9, "by_ωB97M-V_it_runs": "from the separate reactants to saddle 3", "its_parts_by_ωB97M-V_kJ_per_mol": {"energy_in_a_vacuum": -67.1, "the_continuum": 80.1, "zero_point_energy": 12.7, "thermal_enthalpy": -6.9, "minus_T_times_entropy": 74.1}, "the_same_rise_by_the_structures'_B3LYP-D4_kJ_per_mol": 89.5}, "rates": [{"celsius": 25, "barrier_by_ωB97M-V_kJ_per_mol": 92.9, "log10_of_the_rate_per_second_with_1_mol_per_L_of_etchant": {"ωB97M-V": -3.5, "PBE0-D3(BJ)": -4.2, "r²SCAN-D4": -3.2, "LC-ωPBE-D3(BJ)": -4.3, "ωB97M-V in C-PCM": -4.6}, "log10_of_the_dilute_rate_constant_from_the_separate_reactants_by_ωB97M-V_L_per_mol_s": -3.5}, {"celsius": 80, "barrier_by_ωB97M-V_kJ_per_mol": 106.0, "log10_of_the_rate_per_second_with_1_mol_per_L_of_etchant": {"ωB97M-V": -2.8, "PBE0-D3(BJ)": -3.4, "r²SCAN-D4": -2.6, "LC-ωPBE-D3(BJ)": -3.5, "ωB97M-V in C-PCM": -3.8}}, {"celsius": 160, "barrier_by_ωB97M-V_kJ_per_mol": 125.0, "log10_of_the_rate_per_second_with_1_mol_per_L_of_etchant": {"ωB97M-V": -2.1, "PBE0-D3(BJ)": -2.6, "r²SCAN-D4": -2.0, "LC-ωPBE-D3(BJ)": -2.7, "ωB97M-V in C-PCM": -2.9}}], "another_path": {"mechanism": "direct: no adduct of the new group was found to lie on the path", "points": ["the reactants' complex", {"point": "saddle 4", "what": "Between the two ends of its descents, Si6–O18 forms, Si6–O13 breaks, H32 moves from O21 to O13 and H34 moves from O18 to O19.", "unstable_mode_per_cm": "108i", "that_mode_mostly_changes": ["O18–H34", "Si6–O13", "O19–H34"], "free_energy_at_25_C_kJ_per_mol": {"ωB97M-V": 101.6, "PBE0-D3(BJ)": 101.2, "r²SCAN-D4": 94.7, "LC-ωPBE-D3(BJ)": 101.5, "ωB97M-V in C-PCM": 100.2}, "energy_without_thermal_terms_by_ωB97M-V_kJ_per_mol": 26.1, "centre": "Si6", "centre's_charge": 1.92, "centre's_neighbours": [{"atoms": "Si6–O13", "group": "OH(Si), which leaves", "length_ang": 2.083, "bond_order": 0.28, "charge": -0.86, "hydrogen_bonds_accepted": 0}, {"atoms": "Si6–O5", "group": "O(Si)", "length_ang": 1.634, "bond_order": 0.69, "charge": -1.02, "hydrogen_bonds_accepted": 0, "angle_from_the_leaving_atom": 84}, {"atoms": "Si6–O7", "group": "OH", "length_ang": 1.641, "bond_order": 0.77, "charge": -0.89, "hydrogen_bonds_accepted": 0, "angle_from_the_leaving_atom": 82}, {"atoms": "Si6–O8", "group": "O(Si)", "length_ang": 1.636, "bond_order": 0.69, "charge": -1.02, "hydrogen_bonds_accepted": 0, "angle_from_the_leaving_atom": 85}, {"atoms": "Si6–O18", "group": "OH", "length_ang": 1.75, "bond_order": 0.56, "charge": -0.81, "hydrogen_bonds_accepted": 1, "angle_from_the_leaving_atom": 178}], "other_changing_bonds": [{"atoms": "O13–H32", "length_ang": 1.03, "bond_order": 0.63}, {"atoms": "O18–H34", "length_ang": 1.32, "bond_order": 0.32}, {"atoms": "O19–H34", "length_ang": 1.119, "bond_order": 0.51}, {"atoms": "O21–H32", "length_ang": 1.517, "bond_order": 0.19}]}, "the products' complex"], "barrier_at_25_C_kJ_per_mol": {"ωB97M-V": 101.6, "PBE0-D3(BJ)": 101.2, "r²SCAN-D4": 94.7, "LC-ωPBE-D3(BJ)": 101.5, "ωB97M-V in C-PCM": 100.2}}, "net_reaction": {"about": "That bond's reaction with the neutral reagent, between separate molecules in the continuum with no explicit water, each at 1 mol/L but for water, which is pure. Against eight measured equilibria, ωB97M-V's net reactions are 28 kJ/mol (109%) too favourable for the four in which HF replaces a borate's OH, and 6 (47%) off on average for the rest.", "smiles": "O + O[Si](O)(O)O[Si](O)(O[Si](O)(O)O)O[Si](O)(O)O >> O[Si](O)(O)O + O[Si](O)(O)O[Si](O)(O)O[Si](O)(O)O", "free_energy_at_25_C_kJ_per_mol": {"ωB97M-V": 15.8, "PBE0-D3(BJ)": 20.3, "r²SCAN-D4": 18.1, "LC-ωPBE-D3(BJ)": 19.0, "CCSD(T)": 18.1, "ωB97M-V in C-PCM": 18.9}, "energy_without_thermal_terms_by_ωB97M-V_kJ_per_mol": 41.0}, "starts_in_the_search": 10332, "series": ["Si(OH)–OSi(OH)₃, with OH or OSi(OH)₃ on the centre, in which what changes is the number of OSi(OH)₃ groups on the centre", "Si(OSi(OH)₃)₂(OH)–OSi(OH)₃ with each etchant"], "structures_ang": {"the separate cluster": ["O -2.618 0.255 -0.659", "Si -1.614 1.100 -1.651", "O -2.492 2.291 -2.328", "O -0.960 0.195 -2.828", "O -0.476 1.691 -0.649", "Si 0.790 1.401 0.327", "O 1.569 2.771 0.706", "O 1.781 0.346 -0.412", "Si 2.101 -1.190 -0.841", "O 3.571 -1.328 -1.524", "O 2.015 -2.190 0.434", "O 0.990 -1.519 -2.007", "O 0.267 0.775 1.727", "Si -0.716 -0.277 2.486", "O -0.092 -1.750 2.104", "O -2.259 -0.089 2.021", "O -0.628 -0.115 4.102", "H -3.347 -0.261 -1.034", "H -2.120 2.798 -3.066", "H -0.255 -0.455 -2.589", "H 2.009 3.285 0.012", "H 4.362 -1.338 -0.964", "H 1.265 -2.086 1.068", "H 0.954 -2.401 -2.408", "H -0.553 -2.557 2.381", "H -2.454 0.027 1.059", "H -1.088 0.621 4.533"], "the reactants' complex": ["O 3.258 1.240 -1.167", "Si 2.343 -0.071 -1.432", "O 3.067 -1.054 -2.513", "O 0.930 0.405 -2.106", "O 2.088 -0.855 -0.028", "Si 1.184 -1.502 1.145", "O 2.073 -2.500 2.072", "O -0.073 -2.271 0.479", "Si -1.650 -2.529 0.184", "O -1.894 -2.994 -1.351", "O -2.088 -3.737 1.191", "O -2.504 -1.151 0.441", "O 0.652 -0.350 2.154", "Si -0.158 1.007 2.481", "O 0.309 1.456 3.973", "O -1.746 0.611 2.373", "O 0.128 2.174 1.370", "O -0.694 2.137 -1.103", "O -1.130 -0.997 -3.021", "O -2.747 0.685 -1.533", "O 2.662 2.872 0.944", "H 3.066 1.829 -0.397", "H 3.884 -1.513 -2.269", "H 0.257 -0.229 -2.486", "H 2.520 -3.258 1.666", "H -1.630 -2.353 -2.058", "H -3.007 -4.044 1.195", "H -2.291 -0.571 1.211", "H 0.034 2.312 4.333", "H -2.437 1.255 2.591", "H 1.068 2.496 1.254", "H -0.462 2.176 -0.119", "H -1.583 1.632 -1.220", "H 0.005 1.526 -1.524", "H -1.209 -1.092 -3.983", "H -1.816 -0.345 -2.749", "H -3.632 1.066 -1.641", "H -2.800 0.018 -0.803", "H 3.233 2.707 1.713", "H 2.788 3.812 0.731"], "saddle 1": ["O -3.400 0.016 -2.763", "Si -1.923 -0.382 -2.211", "O -0.955 0.747 -2.884", "O -1.514 -1.930 -2.572", "O -1.808 -0.363 -0.598", "Si -1.204 0.212 0.798", "O -2.130 0.116 2.138", "O -0.197 1.494 0.646", "Si 1.178 1.922 -0.101", "O 1.158 3.447 -0.649", "O 1.427 1.013 -1.435", "O 2.332 1.671 1.054", "O -0.056 -1.004 1.144", "Si 0.560 -2.296 0.339", "O -0.552 -3.254 -0.353", "O 1.368 -3.254 1.368", "O 1.543 -1.599 -0.796", "O 1.745 -0.066 2.912", "O 3.314 -2.081 3.007", "O -2.037 3.207 -1.864", "O -2.732 1.923 0.452", "H -4.149 -0.575 -2.595", "H -0.039 0.843 -2.534", "H -1.532 -2.255 -3.485", "H -1.897 -0.611 2.736", "H 0.930 4.180 -0.057", "H 1.580 0.045 -1.280", "H 3.258 1.908 0.885", "H -0.961 -2.925 -1.186", "H 2.083 -2.891 1.936", "H 2.002 -2.168 -1.434", "H -2.795 3.503 -2.391", "H 2.101 0.642 2.280", "H 2.453 -0.804 3.018", "H 3.463 -2.481 3.881", "H 4.196 -1.966 2.614", "H 0.990 -0.485 2.403", "H -1.634 2.483 -2.386", "H -2.531 2.424 -0.379", "H -3.638 1.597 0.341"], "intermediate 1": ["O -3.445 -0.261 -2.821", "Si -1.928 -0.490 -2.275", "O -0.974 0.646 -2.962", "O -1.516 -2.036 -2.624", "O -1.794 -0.437 -0.668", "Si -1.349 0.253 0.750", "O -2.259 0.026 2.101", "O -0.244 1.476 0.658", "Si 1.101 1.907 -0.121", "O 0.870 3.440 -0.624", "O 1.378 0.970 -1.430", "O 2.287 1.747 1.012", "O -0.158 -0.974 1.158", "Si 0.456 -2.279 0.388", "O -0.634 -3.268 -0.301", "O 1.255 -3.225 1.441", "O 1.463 -1.623 -0.755", "O 1.555 0.025 2.874", "O 3.102 -2.000 3.163", "O -1.849 3.192 -1.654", "O -2.659 1.714 0.401", "H -3.816 0.633 -2.857", "H -0.075 0.778 -2.582", "H -1.572 -2.383 -3.527", "H -1.966 -0.717 2.649", "H 1.534 3.897 -1.162", "H 1.526 0.002 -1.255", "H 3.222 1.888 0.795", "H -1.018 -2.976 -1.158", "H 1.939 -2.843 2.034", "H 1.935 -2.215 -1.360", "H -0.977 3.532 -1.370", "H 1.978 0.709 2.269", "H 2.241 -0.714 3.060", "H 3.185 -2.370 4.058", "H 4.011 -1.901 2.833", "H 0.828 -0.403 2.307", "H -1.631 2.536 -2.344", "H -2.413 2.306 -0.376", "H -3.583 1.443 0.275"], "saddle 2": ["O -2.436 -0.488 -2.712", "Si -0.879 -0.571 -2.196", "O 0.038 0.625 -2.787", "O -0.162 -1.997 -2.571", "O -0.978 -0.594 -0.577", "Si -0.758 0.273 0.809", "O -1.901 0.242 1.989", "O 0.613 1.175 0.878", "Si 2.189 1.203 0.530", "O 2.450 2.657 -0.176", "O 2.671 0.045 -0.499", "O 2.918 1.068 2.003", "O 0.126 -1.172 1.580", "Si 0.458 -2.650 0.904", "O -0.914 -3.456 0.565", "O 1.348 -3.508 1.959", "O 1.437 -2.452 -0.392", "O 1.372 -0.517 3.542", "O -0.016 3.053 -1.546", "O -3.875 1.291 -1.058", "O -1.628 1.770 0.148", "H -2.624 -0.372 -3.657", "H -0.024 1.551 -2.447", "H 0.086 -2.209 -3.485", "H -1.850 -0.512 2.594", "H 3.286 2.841 -0.631", "H 2.341 -0.880 -0.427", "H 3.882 0.976 2.067", "H -1.640 -2.996 0.115", "H 1.010 -3.688 2.849", "H 1.002 -2.431 -1.276", "H -4.536 0.853 -0.499", "H 0.821 -0.030 4.179", "H 2.032 0.127 3.167", "H 0.876 3.163 -1.153", "H -0.242 3.894 -1.972", "H 0.710 -0.875 2.599", "H -3.571 0.605 -1.692", "H -2.546 1.633 -0.267", "H -1.086 2.354 -0.457"], "intermediate 2": ["O -2.852 -0.738 -2.263", "Si -1.279 -0.869 -1.900", "O -0.473 0.312 -2.695", "O -0.727 -2.373 -2.245", "O -0.988 -0.755 -0.306", "Si -0.717 0.180 1.001", "O -1.466 -0.132 2.416", "O 0.451 1.315 0.870", "Si 1.744 1.754 -0.002", "O 1.410 3.247 -0.573", "O 1.962 0.766 -1.285", "O 2.992 1.700 1.056", "O 0.693 -1.130 1.507", "Si 1.305 -2.461 0.709", "O 0.173 -3.454 0.130", "O 2.148 -3.357 1.771", "O 2.239 -1.795 -0.468", "O 2.377 -0.124 3.097", "O -4.299 0.455 -0.247", "O -1.311 2.912 -1.400", "O -1.990 1.416 0.597", "H -3.455 -0.306 -1.612", "H 0.452 0.484 -2.412", "H -0.870 -2.788 -3.109", "H -1.111 -0.858 2.950", "H 2.027 3.697 -1.171", "H 2.173 -0.180 -1.080", "H 3.901 1.871 0.768", "H -0.220 -3.229 -0.744", "H 2.869 -2.964 2.285", "H 2.726 -2.372 -1.078", "H -1.158 2.250 -2.102", "H 2.003 0.301 3.886", "H 2.737 0.605 2.544", "H -4.766 -0.177 0.324", "H -4.958 1.129 -0.482", "H 1.332 -0.736 2.232", "H -0.417 3.263 -1.204", "H -1.741 2.062 -0.158", "H -2.914 1.079 0.392"], "saddle 3": ["O -2.424 -0.478 -2.691", "Si -0.864 -0.569 -2.191", "O 0.060 0.608 -2.810", "O -0.158 -2.008 -2.517", "O -0.956 -0.528 -0.564", "Si -0.865 0.469 0.721", "O -1.914 0.263 1.937", "O 0.573 1.172 0.930", "Si 2.150 1.215 0.547", "O 2.347 2.645 -0.229", "O 2.618 0.029 -0.450", "O 2.910 1.170 1.999", "O 0.152 -1.336 1.695", "Si 0.504 -2.755 0.943", "O -0.877 -3.515 0.529", "O 1.393 -3.714 1.912", "O 1.469 -2.473 -0.351", "O 1.533 -0.556 3.740", "O -0.071 3.073 -1.581", "O -3.833 1.403 -1.124", "O -1.674 1.886 0.073", "H -2.623 -0.393 -3.637", "H -0.033 1.546 -2.522", "H 0.060 -2.270 -3.424", "H -1.798 -0.531 2.481", "H 3.172 2.840 -0.701", "H 2.298 -0.900 -0.359", "H 3.878 1.120 2.039", "H -1.622 -2.998 0.185", "H 1.064 -3.944 2.794", "H 1.025 -2.446 -1.230", "H -4.519 1.010 -0.560", "H 1.004 -0.071 4.392", "H 2.096 0.121 3.303", "H 0.824 3.155 -1.181", "H -0.285 3.929 -1.983", "H 0.657 -1.073 2.537", "H -3.550 0.689 -1.739", "H -2.612 1.741 -0.372", "H -1.109 2.472 -0.538"], "the products' complex": ["O -1.343 1.653 0.425", "Si -0.284 2.148 -0.719", "O -1.206 3.018 -1.731", "O 0.987 2.983 -0.110", "O 0.418 0.871 -1.434", "Si 0.588 -0.722 -1.663", "O 2.169 -1.113 -1.818", "O 0.057 -1.542 -0.376", "Si -0.061 -1.744 1.241", "O 1.224 -2.568 1.799", "O -1.433 -2.554 1.596", "O -0.230 -0.273 1.942", "O 3.101 -0.842 0.759", "Si 3.404 0.614 1.441", "O 2.192 0.741 2.556", "O 3.403 1.833 0.375", "O 4.878 0.664 2.137", "O -3.942 -1.432 1.197", "O -3.550 0.468 -0.438", "O -3.012 -0.368 -2.790", "O -0.298 -1.072 -2.989", "H -1.002 0.991 1.085", "H -0.810 3.479 -2.486", "H 0.845 3.812 0.374", "H 2.686 -0.773 -2.566", "H 2.084 -2.172 1.532", "H -1.524 -3.479 1.316", "H 0.604 0.152 2.275", "H 2.232 1.441 3.225", "H 2.549 2.283 0.167", "H 5.158 -0.071 2.704", "H -3.718 -0.333 0.199", "H -3.079 -1.873 1.371", "H 3.011 -0.937 -0.216", "H -3.320 0.117 -1.381", "H -2.743 0.957 -0.096", "H -2.067 -0.602 -2.922", "H -3.200 0.327 -3.440", "H -0.246 -1.955 -3.389", "H -4.523 -2.126 0.846"], "saddle 4": ["O 0.918 0.774 -3.034", "Si 1.720 -0.544 -2.518", "O 3.309 -0.297 -2.190", "O 1.643 -1.684 -3.681", "O 1.166 -1.033 -1.076", "Si -0.120 -1.322 -0.111", "O -0.060 -2.568 0.956", "O -1.169 -0.089 0.124", "Si -1.389 1.493 -0.160", "O -1.763 2.288 1.197", "O -0.085 2.175 -0.870", "O -2.595 1.495 -1.285", "O 1.046 -0.390 1.342", "Si 2.508 0.373 1.277", "O 2.183 1.792 0.503", "O 3.675 -0.463 0.533", "O 3.063 0.590 2.793", "O -1.151 -2.087 -1.300", "O -2.879 -0.837 -2.483", "O -2.662 0.748 3.221", "O -0.140 -0.299 3.593", "H 0.556 1.388 -2.353", "H 3.918 0.043 -2.862", "H 0.801 -1.832 -4.139", "H -0.637 -3.314 0.734", "H -2.153 1.777 1.953", "H 0.758 2.177 -0.347", "H -2.952 2.320 -1.650", "H 2.915 2.387 0.277", "H 3.683 -0.452 -0.452", "H 2.497 1.012 3.457", "H 0.559 -0.381 2.249", "H -0.796 -2.831 -1.810", "H -2.097 -1.438 -1.954", "H -2.864 0.091 -2.090", "H -3.754 -1.218 -2.288", "H -3.043 1.197 3.992", "H -3.334 0.105 2.941", "H -0.208 -1.172 4.011", "H -1.068 0.025 3.498"]}, "run_times": ["search by a learned potential (OrbMol-v2) plus a model of solvation (40 atoms): 1,111 s on 32 vCPUs (AMD EPYC).", "convergence of saddles, with the descents to their ends, by B3LYP-D4 in C-PCM water, in PySCF, 5 runs (40 atoms): 1,546 to 2,573 s each on 32 vCPUs (AMD EPYC, Intel Xeon).", "relaxation of the lowest candidates by B3LYP-D4 in C-PCM water, in PySCF, 5 runs (40 atoms): 174 to 1,530 s each on 32 vCPUs (AMD EPYC, Intel Xeon).", "vibrations by B3LYP-D4 in C-PCM water, in PySCF, 19 runs (27 to 40 atoms): 1,330 to 3,231 s each on 32 vCPUs (AMD EPYC, Intel Xeon).", "def2-TZVPD single points in PySCF, in four functionals in SMD water, and in ωB97M-V also in C-PCM and a vacuum, 10 runs (40 atoms): 860 to 2,138 s each on 16 vCPUs (AMD EPYC, Intel Xeon).", "search by a learned potential (OrbMol-v2) plus a model of solvation, 3 runs (13 to 27 atoms): 310 to 611 s each on 16 vCPUs (AMD EPYC).", "relaxation of the lowest candidates by B3LYP-D4 in C-PCM water, in PySCF (27 atoms): 616 s on 16 vCPUs (AMD EPYC).", "relaxation of the lowest candidates by B3LYP-D4 in C-PCM water, in PySCF, 3 runs (3 to 13 atoms): 17 to 107 s each on 4 vCPUs (AMD EPYC).", "vibrations by B3LYP-D4 in C-PCM water, in PySCF, 3 runs (3 to 13 atoms): 7 to 149 s each on 4 vCPUs (AMD EPYC, Intel Xeon).", "search by a learned potential (OrbMol-v2) plus a model of solvation, 2 runs (3 to 9 atoms): 10 to 208 s each on 4 vCPUs (AMD EPYC).", "relaxation of the lowest candidates by B3LYP-D4 in C-PCM water, in PySCF (21 atoms): 318 s on 8 vCPUs (Intel Xeon).", "vibrations by B3LYP-D4 in C-PCM water, in PySCF (21 atoms): 571 s on 16 vCPUs (AMD EPYC).", "def2-TZVPD single points in PySCF, in four functionals in SMD water, and in ωB97M-V also in C-PCM and a vacuum (27 atoms): 858 s on 8 vCPUs (AMD EPYC).", "def2-TZVPD single points in PySCF, in four functionals in SMD water, and in ωB97M-V also in C-PCM and a vacuum, 4 runs (3 to 21 atoms): 18 to 960 s each on 4 vCPUs (AMD EPYC, Intel Xeon)."]}